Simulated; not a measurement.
{"material": "amorphous SiO₂/largely crystalline HfO₂ with an oxide layer of 50% Ca and 50% Na", "family": "dipole layers between amorphous silica and largely crystalline hafnia", "design": {"dopant": "Na", "codopant": "Ca", "share": 50}, "added_cations_1e14_per_cm2": {"Ca": 3.63, "Na": 3.63}, "method": "Learned potentials made this structure. NEP89 quenched the two films, and PET-MAD relaxed them, and then, with every mass set to 25 u, melted the middle of the stack at 5000 K, held it at 3200 K for 4.5 ps, cooled it to 1400 K in 9 ps and then to 100 K, and relaxed it. r²SCAN at 500 eV (PAW, Γ point, dipole correction) then relaxed it for up to 12 steps, towards 0.12 eV/Å. Atoms tagged 0 stayed where the potentials put them, and those tagged 2 moved as one body. The undoped stacks' and crystalline oxides' values were calculated beforehand in the DFT code, with the same PAW files. A threshold shift is the vacuum step of a blank, which is the same stack with a layer of HfO₂, less this stack's.", "check_against_measurements": "This method missed its check: for six elements, differences between mean shifts were 0.32 V off, where 0.25 was allowed and predicting no change gives 0.44. That supports a large change's direction, and not its size. The other quantities are unchecked. No measured shift was compared for Ca. No measured shift was compared for Na.", "limits": "There is no silicon channel, gate metal or fixed charge, and the layer was put at the interface by hand. The potentials have no explicit long-range electrostatics. PET-MAD's energies favour large dipoles more than r²SCAN's do, so it probably exaggerates differences between layers. The slab's free faces can set its gap. The melt's height is fixed by an assumed volume for each oxide, which the added thickness mostly repeats.", "note": "This is one small glass. Its step scatters from glass to glass by 0.6 to 1.2 V, depending on the layer, so only the mean of many is a prediction. A state's shares are as the DFT code divides it among the atoms, and another division would give other shares.", "zero_of_the_shifts": "The blank only adds HfO₂ to HfO₂, which should shift nothing, yet its vacuum step lies 0.26 ± 0.05 V from that of the stack with no layer, for an unknown cause. So the zero of these shifts is unsure by about that much, and those from the blank were mostly more negative than the measured ones.", "threshold_shift_of_all_cells_V": {"mean": -1.185, "standard_error": 0.087, "cells": 128, "mean_from_the_stack_with_no_layer": -0.92}, "r2SCAN": {"vacuum_step_hafnia_less_silica_eV": -1.283, "slab_gap_eV": 3.826, "highest_filled_state_shares": {"O": 0.95, "Si": 0.0, "Hf": 0.03, "Ca": 0.01, "Na": 0.01}, "lowest_empty_state_shares": {"O": 0.4, "Si": 0.0, "Hf": 0.59, "Ca": 0.0, "Na": 0.0}, "threshold_shift_V": 0.016, "largest_force_left_eV_per_angstrom": 0.567, "dopants": {"Ca": {"effective_coordination_number": 5.47, "oxygen_bond_angstrom": 2.329, "share_of_its_oxygens_on_Si": 0.33, "share_of_its_oxygens_on_Hf": 0.81}, "Na": {"effective_coordination_number": 5.1, "oxygen_bond_angstrom": 2.421, "share_of_its_oxygens_on_Si": 0.6, "share_of_its_oxygens_on_Hf": 0.55}}, "Si_O_Si_bridges": 45, "oxygens_on_one_Si": 7, "O_O_bonds": 0}, "structure_from_the_learned_potentials": {"cell_angstrom": [10.5, 10.5, 28.0], "elements": "O O Si O O O O O O Si Si O Si Si Si O O O Si O O O Si O O O Si Si O O Si O O O Si O Si O O Si O O O O O Si O Si O Si Si O O Si Si Si O O O O O Si O O O O Si Si O O O O Hf O O Hf Hf O O Hf O O O Hf O O O O O O O O O Hf O O O Hf Hf O O Hf O Hf O O Hf O Hf O Hf O O O Hf O Hf Hf O O O O O Hf Hf O Hf Hf Hf Hf O O O O O O Hf O O O O Hf O O Ca Ca O O Na O O Na Na O O Na Ca Ca", "tags": "01111011100000101111101111100001011011100010001001100011011011101101010121122121111122211211222211222111122221212111122222112112111111221122222211111111111111", "positions_angstrom": [[4.499, 5.243, 7.902], [0.775, 2.041, 10.162], [5.542, 2.861, 13.255], [5.129, 6.331, 11.219], [3.234, 7.995, 11.51], [5.368, 9.921, 7.732], [2.743, 0.079, 11.735], [8.511, 1.528, 10.702], [9.526, 5.562, 13.539], [0.792, 3.009, 8.553], [7.914, 2.068, 6.279], [8.447, 5.785, 8.412], [2.76, 0.124, 5.538], [0.438, 2.083, 5.768], [8.282, 6.264, 9.924], [2.792, 8.955, 5.125], [9.466, 7.974, 14.794], [9.191, 9.03, 11.508], [10.332, 6.911, 13.984], [7.432, 5.068, 10.643], [1.06, 8.787, 10.392], [0.823, 3.657, 5.384], [3.52, 6.432, 11.366], [6.034, 1.227, 9.727], [7.242, 7.979, 12.994], [6.436, 1.764, 12.372], [9.983, 3.994, 13.495], [3.788, 9.513, 7.926], [1.086, 4.467, 7.834], [6.609, 2.054, 5.274], [2.963, 7.455, 5.956], [2.924, 5.672, 10.049], [4.731, 3.863, 5.648], [4.042, 2.342, 13.345], [3.671, 4.507, 9.139], [4.02, 1.155, 5.12], [2.194, 5.318, 14.081], [9.782, 6.651, 10.475], [7.424, 7.62, 10.253], [8.201, 5.135, 6.955], [9.337, 1.757, 5.525], [6.716, 5.608, 6.386], [9.787, 3.416, 11.976], [8.079, 3.522, 6.983], [2.84, 0.066, 7.158], [6.01, 0.874, 8.148], [2.674, 3.221, 9.003], [5.057, 2.26, 5.806], [9.622, 5.495, 6.185], [9.753, 2.592, 10.562], [7.006, 1.044, 11.05], [3.342, 8.028, 7.433], [1.396, 0.926, 5.078], [5.08, 5.308, 6.373], [2.567, 9.304, 10.828], [5.876, 4.904, 11.066], [7.493, 1.018, 7.469], [1.169, 4.071, 13.675], [4.953, 3.98, 10.067], [1.676, 6.366, 5.972], [0.474, 7.601, 12.644], [7.602, 8.58, 11.564], [9.736, 3.442, 9.175], [4.261, 6.503, 5.575], [3.436, 9.662, 9.48], [5.796, 4.263, 12.511], [0.707, 5.04, 6.322], [10.401, 7.986, 11.177], [0.707, 1.94, 7.35], [2.944, 5.716, 12.709], [5.08, 1.998, 7.419], [6.811, 9.971, 11.353], [9.102, 4.596, 21.383], [4.197, 1.061, 17.751], [7.247, 3.428, 17.218], [3.85, 2.009, 22.488], [7.35, 2.01, 22.49], [5.884, 0.825, 15.535], [5.599, 5.958, 22.863], [0.315, 1.762, 15.509], [2.149, 4.133, 19.257], [7.588, 8.833, 17.069], [8.958, 0.568, 15.497], [9.135, 10.218, 17.449], [0.346, 8.732, 21.107], [9.103, 3.153, 22.912], [3.85, 8.731, 21.104], [1.178, 6.414, 14.778], [8.997, 3.663, 19.335], [3.854, 6.01, 20.905], [1.463, 3.098, 16.556], [0.376, 9.19, 17.45], [7.344, 8.73, 21.105], [9.095, 9.844, 21.39], [7.348, 6.011, 20.905], [9.096, 0.71, 22.863], [1.988, 6.752, 18.15], [0.514, 7.846, 18.931], [5.598, 9.848, 21.393], [7.354, 3.481, 21.097], [2.099, 3.151, 22.906], [0.397, 3.044, 18.688], [5.632, 3.17, 19.467], [7.432, 1.994, 15.782], [9.158, 7.057, 18.725], [0.35, 6.012, 20.903], [5.603, 4.598, 21.382], [5.599, 0.713, 22.869], [0.347, 7.255, 22.493], [8.969, 9.628, 19.343], [3.848, 7.256, 22.493], [1.753, 0.469, 15.949], [9.094, 8.399, 22.917], [5.782, 9.337, 19.181], [7.361, 7.896, 15.046], [2.053, 9.218, 19.39], [7.319, 7.924, 18.997], [0.348, 2.008, 22.487], [2.098, 5.956, 22.859], [3.852, 3.48, 21.095], [2.098, 0.709, 22.86], [0.346, 0.761, 20.904], [7.282, 0.894, 17.728], [7.38, 2.464, 19.024], [7.345, 7.255, 22.494], [3.788, 9.07, 17.239], [2.143, 4.955, 17.178], [2.098, 9.843, 21.388], [5.575, 9.972, 17.03], [2.38, 10.394, 17.709], [1.925, 1.593, 18.863], [0.174, 4.789, 17.685], [3.926, 3.981, 17.508], [9.88, 1.633, 17.642], [3.856, 0.761, 20.906], [2.098, 8.398, 22.916], [3.716, 2.638, 18.957], [7.283, 6.121, 15.676], [7.346, 0.761, 20.906], [0.35, 3.481, 21.093], [5.595, 8.402, 22.922], [2.102, 4.595, 21.382], [9.099, 5.958, 22.861], [5.601, 3.155, 22.908], [8.577, 5.308, 17.385], [4.002, 7.622, 18.964], [0.538, 1.388, 13.65], [3.202, 5.055, 15.3], [3.674, 1.459, 9.919], [6.081, 6.601, 18.354], [9.28, 3.218, 14.742], [3.651, 2.204, 15.653], [4.792, 10.199, 13.61], [6.208, 3.213, 14.696], [5.635, 8.759, 15.355], [9.991, 9.948, 13.581], [5.532, 4.93, 16.224], [2.011, 2.095, 12.326]]}, "structure_after_r2SCAN": {"cell_angstrom": [10.5, 10.5, 28.0], "elements": "O O Si O O O O O O Si Si O Si Si Si O O O Si O O O Si O O O Si Si O O Si O O O Si O Si O O Si O O O O O Si O Si O Si Si O O Si Si Si O O O O O Si O O O O Si Si O O O O Hf O O Hf Hf O O Hf O O O Hf O O O O O O O O O Hf O O O Hf Hf O O Hf O Hf O O Hf O Hf O Hf O O O Hf O Hf Hf O O O O O Hf Hf O Hf Hf Hf Hf O O O O O O Hf O O O O Hf O O Ca Ca O O Na O O Na Na O O Na Ca Ca", "tags": "01111011100000101111101111100001011011100010001001100011011011101101010121122121111122211211222211222111122221212111122222112112111111221122222211111111111111", "positions_angstrom": [[4.499, 5.243, 7.902], [0.758, 1.924, 10.052], [5.495, 2.538, 13.047], [5.276, 6.137, 11.418], [3.482, 7.914, 11.558], [5.368, 9.921, 7.732], [2.626, -0.121, 11.758], [8.544, 1.376, 10.553], [9.584, 5.322, 13.439], [0.792, 3.009, 8.553], [7.914, 2.068, 6.279], [8.447, 5.785, 8.412], [2.76, 0.124, 5.538], [0.438, 2.083, 5.768], [8.369, 6.078, 9.952], [2.792, 8.955, 5.125], [9.434, 7.586, 14.788], [9.316, 8.787, 11.492], [10.412, 6.615, 13.981], [7.537, 4.88, 10.663], [1.211, 8.428, 10.373], [0.823, 3.657, 5.384], [3.667, 6.318, 11.455], [6.038, 1.148, 9.733], [7.23, 7.766, 12.875], [6.514, 1.46, 12.314], [10.077, 3.766, 13.435], [3.788, 9.513, 7.926], [1.086, 4.467, 7.834], [6.609, 2.054, 5.274], [2.963, 7.455, 5.956], [3.06, 5.646, 10.112], [4.731, 3.863, 5.648], [3.979, 2.27, 12.741], [3.739, 4.469, 9.166], [4.02, 1.155, 5.12], [2.269, 5.039, 14.055], [9.871, 6.39, 10.521], [7.513, 7.43, 10.209], [8.201, 5.135, 6.955], [9.337, 1.757, 5.525], [6.716, 5.608, 6.386], [9.801, 3.158, 11.954], [8.079, 3.522, 6.983], [2.84, 0.066, 7.158], [6.01, 0.874, 8.148], [2.695, 3.219, 9.053], [5.057, 2.26, 5.806], [9.622, 5.495, 6.185], [9.757, 2.463, 10.486], [7.083, 0.836, 10.962], [3.342, 8.028, 7.433], [1.396, 0.926, 5.078], [5.08, 5.308, 6.373], [2.645, 9.128, 10.823], [5.997, 4.716, 11.134], [7.493, 1.018, 7.469], [1.252, 3.866, 13.478], [5.038, 3.913, 10.068], [1.676, 6.366, 5.972], [0.562, 7.383, 12.686], [7.716, 8.392, 11.488], [9.748, 3.448, 9.196], [4.261, 6.503, 5.575], [3.477, 9.613, 9.496], [6.054, 3.977, 12.551], [0.707, 5.04, 6.322], [10.52, 7.718, 11.189], [0.707, 1.94, 7.35], [3.075, 5.635, 12.8], [5.08, 1.998, 7.419], [6.947, 9.76, 11.167], [9.001, 3.52, 21.07], [3.967, -0.012, 17.326], [7.145, 2.448, 17.0], [3.749, 0.933, 22.176], [7.249, 0.934, 22.178], [5.559, -0.264, 15.156], [5.498, 4.882, 22.551], [0.114, 1.227, 15.298], [2.078, 2.987, 19.004], [7.517, 7.898, 16.763], [8.711, -0.01, 15.22], [9.144, 9.238, 17.013], [0.245, 7.657, 20.794], [9.002, 2.078, 22.6], [3.749, 7.656, 20.791], [1.22, 6.082, 14.773], [8.893, 2.706, 19.097], [3.753, 4.934, 20.592], [1.752, 2.135, 15.95], [0.25, 8.039, 17.218], [7.243, 7.655, 20.793], [8.994, 8.769, 21.077], [7.247, 4.936, 20.592], [8.994, -0.366, 22.55], [1.821, 5.627, 17.997], [0.372, 6.749, 18.71], [5.497, 8.772, 21.08], [7.254, 2.406, 20.784], [1.998, 2.075, 22.594], [0.27, 1.934, 18.652], [5.54, 1.853, 19.231], [7.0, 0.98, 15.564], [9.05, 5.936, 18.353], [0.249, 4.936, 20.591], [5.502, 3.522, 21.069], [5.498, -0.363, 22.557], [0.246, 6.179, 22.18], [8.855, 8.624, 18.966], [3.748, 6.18, 22.18], [0.98, -0.571, 15.774], [8.993, 7.324, 22.605], [5.636, 8.294, 18.863], [7.351, 7.035, 14.826], [1.944, 8.18, 19.081], [7.259, 6.926, 18.625], [0.247, 0.933, 22.174], [1.997, 4.88, 22.547], [3.751, 2.404, 20.782], [1.997, -0.366, 22.547], [0.245, -0.315, 20.591], [7.029, -0.126, 17.372], [7.34, 1.395, 18.71], [7.244, 6.18, 22.181], [3.533, 8.03, 16.869], [2.166, 3.832, 16.991], [1.997, 8.767, 21.075], [5.332, 8.918, 16.739], [2.081, 9.322, 17.332], [1.789, 0.489, 18.544], [0.19, 3.445, 17.374], [3.968, 2.972, 17.337], [9.691, 0.65, 17.556], [3.755, -0.315, 20.593], [1.997, 7.323, 22.603], [3.642, 1.49, 18.634], [7.346, 5.229, 15.353], [7.245, -0.314, 20.594], [0.249, 2.405, 20.78], [5.494, 7.327, 22.609], [2.001, 3.519, 21.069], [8.998, 4.882, 22.549], [5.5, 2.08, 22.595], [8.68, 4.159, 16.856], [3.833, 6.638, 18.659], [0.409, 1.008, 13.449], [3.2, 4.542, 15.267], [3.864, 1.503, 10.239], [5.926, 5.663, 17.996], [9.482, 3.004, 14.728], [3.711, 1.36, 15.176], [5.007, 8.798, 13.318], [5.869, 2.451, 14.624], [5.518, 7.587, 15.184], [10.247, 9.432, 13.583], [5.454, 4.298, 16.134], [1.85, 1.877, 12.178]]}, "run_times": ["melt and quench of 2 cells with the learned potential PET-MAD, 64 runs (158 atoms): 2,185 to 5,118 s each on 4 vCPUs (AMD EPYC, Intel Xeon).", "r²SCAN relaxation, 128 runs (158 atoms): 114 to 1,376 s each on 16 vCPUs (AMD EPYC, Intel Xeon).", "HSE06 single point, 4 runs (158 atoms): 381 to 628 s each on 16 vCPUs (AMD EPYC)."]}